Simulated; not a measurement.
{"formula": "CsEuCl3", "space_group": "Pm-3m", "property": "orbital make-up of the electronic states", "method": {"name": "r²SCAN+rVV10, with Löwdin's projections of the states", "program": "our DFT code", "known_error": "In our tests on 61 crystals, our DFT code and VASP agreed within 0.05 eV on a centre and 1 point on a share nine times in ten, but another choice of orbitals often changes a share by 10 to 60% of itself, and typically moves a centre by 0.1 eV, or by 0.3 for an early metal's d and 0.7 for a metal's p."}, "notes": ["Our DFT code projects the states on free atoms' orbitals, made orthogonal by Löwdin's method, and our own script averages over energy, so counts and shares are approximate.", "A shell's centre is the mean energy of the middle 80% of its filled states, over all its element's atoms, and its marks are the means around their 10% and 90% points. Its count includes its share of the bonds, so a formally empty shell has one too.", "Energies are from the valence-band top, and states are counted down to −12 eV, or −17 for Cs 5p, Eu 5d and Cl 3p. A shell may have gaps between its marks, so its centre is a mean and needn't be a level. Weight in a distant band can pull a mark far out, and the centre too.", "The shares of the highest filled and the lowest empty state are means over any states that are degenerate with them. Those within 0.3 eV can differ, since a flatter band nearby can outweigh that state.", "The empty d shell of Cs isn't projected on, so the other atoms' shares take in part of that weight.", "The d shell of Eu is wide enough to take in part of the neighbours' states, so its weight in the filled states can be too high.", "These states are calculated without spin–orbit coupling, which would split Cs 5p and Eu 4f.", "The remaining notes are on the crystal's structure and ground state.", "A real form can lie above another if it is made at high pressure or temperature. DFT can also misrank two forms, as r²SCAN puts rutile above anatase, and hcp Co above bcc.", "r²SCAN can make the volume of a compound of divalent Eu 5% too small.", "r²SCAN puts europium's filled 4f states too high, so the real gap may be much wider than r²SCAN's.", "r²SCAN+rVV10 can choose the wrong magnetic order, or give one to a crystal that really has none."], "caution": "Some of these results are doubtful; see the notes after them.", "structure": {"cell": {"a": 5.58}, "sites": [["Cs", "1a", 0, 0, 0], ["Eu", "1b", 0.5, 0.5, 0.5], ["Cl", "3c", 0, 0.5, 0.5]], "relaxed_in": "r²SCAN+rVV10", "starting_structure": "a calculated one from the Materials Project"}, "values": {"filled_shells": {"Cs 5p": {"electrons_per_atom": 6.0, "centre_eV": -10.76, "lower_mark_eV": -10.8, "upper_mark_eV": -10.7}, "Eu 5d": {"electrons_per_atom": 1.0, "centre_eV": -5.87, "lower_mark_eV": -6.9, "upper_mark_eV": -5.3}, "Eu 4f": {"electrons_per_atom": 7.0, "centre_eV": -0.14, "lower_mark_eV": -0.2, "upper_mark_eV": -0.1}, "Cl 3p": {"electrons_per_atom": 5.5, "centre_eV": -5.5, "lower_mark_eV": -6.2, "upper_mark_eV": -4.9}}, "shares_within_0.3_eV_of_the_valence_band_top_percent": {"Eu 4f": 99, "Cl 3p": 1}, "shares_within_0.3_eV_of_the_conduction_band_bottom_percent": {"Eu 5d": 43, "Cl 3p": 1, "the rest": 56}, "shares_of_the_highest_filled_state_percent": {"Eu 4f": 97, "Cl 3p": 3}, "shares_of_the_lowest_empty_state_percent": {"the rest": 100}, "other_spins_edge_below_the_valence_band_top_eV": 4.73, "other_spins_edge_above_the_conduction_band_bottom_eV": 0.1, "top_and_bottom_have_opposite_spins": false}, "ground_state": {"method": "r²SCAN+rVV10", "program": "our DFT code", "energy_above_hull_meV_per_atom": 17, "magnetic_order": "ferromagnetic"}, "notes_on_the_results": {"notes": ["The highest energy at which Cs 5p holds most of the states is −10.67 eV, and the next band begins 3.70 eV above that.", "The rest of the states lies in shells that aren't named, such as most elements' outer s, or in no orbital, as between the atoms. At the conduction-band bottom it is so large that the named shells are a poor description. Most metals' empty p shells aren't projected on, so their neighbours' counts and shares take in part of that weight.", "The remaining notes are on the crystal's structure and ground state.", "Another structure of this formula, one from the Materials Project in space group Pnma, lies 13 meV per atom below the crystal."]}, "run_times": {"this_property": ["Our DFT code, r²SCAN+rVV10 single point with density of states (5 atoms, 5×5×5 k-mesh, 10×10×10 k-mesh for the density of states, spin-polarised): 12 s on 16 vCPUs (AMD EPYC)."]}}